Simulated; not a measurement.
{"title": "Selective deposition: the packing of a layer of SiMe₂(nOct)(NMe₂) [(dimethylamino)dimethyl(octyl)silane] on bare W(110)", "series": [{"series": "Selective deposition: a layer of SiMe₂(nOct)(NMe₂) [(dimethylamino)dimethyl(octyl)silane] on each surface", "what_changes": "the surface"}, {"series": "Selective deposition: a layer of each inhibitor on bare W(110)", "what_changes": "the inhibitor"}], "layer": "a layer of SiC₁₁H₂₆N and CH₃ from SiMe₂(nOct)(NMe₂), held by Si–W and N–W bonds", "equation": "SiMe₂(nOct)(NMe₂) → SiC₁₁H₂₆N* + CH₃*", "notation": "A star marks what is bound to the surface. The bonds to the face that are named or listed are only those of each molecule's largest fragment.", "method": {"slab": "The slab was cut from the bulk crystal, with 4 atomic layers. The lowest 2 are held at the bulk's places. Its pattern was then repeated in a wider cell. For this record DFT relaxed all but the 42 held atoms of the slab's 84 (W₈₄), in a periodic cell of 12.94 by 12.94 Å at 118° (1.48 nm²) that is 32.5 Å high.", "dft": "Plane-wave PAW DFT, with a cutoff of 510 eV (around which the plane waves fade out), a 2×2 mesh of k-points shifted from Γ by 0.5 and 0.5 of a step, Gaussian smearing of 0.2 eV and a dipole correction. Each gas is one molecule in a box, at the same cutoff. Structures were converged on r²SCAN+rVV10's own forces, nearly always to 0.04 eV/Å, and to 0.1 unless a doubt says otherwise, by our optimiser, in which a learned potential only chooses the next point. Each energy is then a single point with a search for lower electronic states, magnetic ones included. The values in optB88-vdW, rev-vdW-DF2 and RPBE are such single points on r²SCAN+rVV10's structures, and not those methods' own minima or saddles. RPBE has no dispersion term, so can put a state that dispersion binds, as it does a large adsorbed molecule, far too high.", "form": "Its form is the product of a first reaction on the clean face: a reaction in which its Si–C bond parts. Our rule on r²SCAN+rVV10's rates picked it as the likeliest to last, of the forms that were calculated.", "search": "Molecules were added one at a time, from 309 starts in all, which the potential PET-MAD (PET-MAD-S 1.6, learned from r²SCAN without spin), with D3(BJ) added, relaxed and ranked. The molecules could change their sites, and evenly spaced starts were tried too. The best were also annealed from 450 K with a second learned potential. At each listed coverage DFT took a few steps from the best few of each search, and relaxed the lowest. A lower packing may exist."}, "known_errors": ["This method's transition states missed our check against measurements: r²SCAN+rVV10 put 18 of 19, mostly of small molecules on silicon and metals, lower against the gas than experiments do, and was off by 0.38 eV on average (76% of their mean size, or 3.7 decades in a rate at 250 °C), and rev-vdW-DF2 by 0.30 eV (59%). A second check judged r²SCAN+rVV10's mean errors by pass marks that we fixed beforehand. Its measurements are mostly of small molecules, and its desorptions mostly of weakly bound ones, near 200 K. The 55 free-energy barriers to desorption from metals were 22% off, mostly too high, which passes, but is no better than guessing one value for all (rev-vdW-DF2 was 30% off, mostly too low, and misses). Without Au and Ag r²SCAN+rVV10's error is 32%, which would miss. The 31 on bare oxides and graphite were 18% off, which passes (rev-vdW-DF2 was 29% off, and misses). The 20 prefactors of desorption were 1.5 decades off, mostly too high, which only just passes, but is no better than guessing one value for all. The 16 free-energy barriers to a first reaction on metals were 26% off, mostly too low, which misses (rev-vdW-DF2 was 26% off, mostly too low, and misses). The 14 free-energy barriers to a layer's decomposition on metals were 51% off, mostly too high, which misses, and is no better than guessing one value for all (rev-vdW-DF2 was 50% off, and misses). The worst was four times too high, in a perfect layer that left its fragments no free site, and 3 more layers gave no value. The 10 chances that a precursor reacts at a collision were 4.2 decades off, too high in 8, which misses, and is no better than guessing one value for all (rev-vdW-DF2 was 4.0 decades off, too high in 8, and misses). About half of those references are our estimates from the dose that saturates a face, whereas the calculation is for its best site. The 12 chances that H₂ or CH₄ reacts at a collision with a metal were 1.6 decades off, too high in 12, which passes (rev-vdW-DF2 was 1.0 decades off, too high in 10, and passes). The 43 full layers' densities were 27% off, which misses. On metals the outcome was right for 42 of 43 molecules that react on heating, and 18 of 27 that leave whole, which misses. Another 5 of its slowest cases hadn't ended. No rate was checked for a precursor of Mo, Ru or Hf, on a native oxide, or for any precursor on a layer.", "Of 30 random early layers that were searched again, twice as hard and from another seed, 28 (nine on conductors) were compared in r²SCAN+rVV10, as the other two had since been given another form. The full layer's count changed in 10 (36%), by one molecule in seven and by two in three, so its density is rough. At the same coverage the mean energy of adding moved by 0.05 eV on average (4% of its mean size), either way. The first molecule's moved by over 0.1 eV in five, and by 0.69 eV (32%) at most.", "Every molecule takes one form, that of the first on the clean face, and counts only if it lies about as close to the face as that. Later reactions, such as further bonds to the face or cross-links, are left out, as are the barriers to adding each molecule. The cell holds a whole number of molecules, so the density comes in steps of 0.67 per nm². A real layer has disorder and gaps that so small a cell can't show.", "Energies are electronic ones, extrapolated to no smearing, with no zero-point, thermal or entropy terms and no spin–orbit coupling. They hold for this slab and coverage, and the slab's size wasn't varied for this case.", "These are calculated steps on ideal slabs, and no forecast of whether or where a film grows, even where the methods agree. A rule that we built on such steps called 22 of 50 published cases of selective deposition rightly (44%), where always saying “no selectivity” gets 25."], "doubts": ["Some of these results are doubtful; see the notes after them."], "coverages": {"about": "An energy of adding is the equation's, for each molecule that was added since the row before, and is negative where that is favourable. Heights are those of each molecule's top atom above the clean face's four highest heavy atoms. The hidden share and the widest opening (a circle's diameter) are of the molecules' van der Waals spheres, seen from straight above. The spacing is the mean distance to the nearest molecule's foot. Charges are Bader's, for each molecule's largest fragment. All but the energies are r²SCAN+rVV10's.", "in_order": [{"molecules": 0, "per_nm2": 0.0, "dipole_e_Å": 0.07, "work_function_eV": 4.96}, {"molecules": 1, "per_nm2": 0.7, "energy_of_adding_eV": {"r²SCAN+rVV10": -3.66, "rev-vdW-DF2": -3.14, "optB88-vdW": -3.07, "RPBE": -0.02}, "bonds_to_the_face": {"Si–W": {"for_each_molecule": 3.0, "mean_Å": 2.71}, "N–W": {"for_each_molecule": 1.0, "mean_Å": 2.27}}, "heights_Å": [4.7], "spacing_Å": 12.9, "hidden_share": 0.62, "widest_opening_Å": 3.5, "charge_e": -0.46, "dipole_e_Å": 1.21, "work_function_eV": 3.57}, {"molecules": 2, "per_nm2": 1.3, "is": "the full layer", "bonds_to_the_face": {"Si–W": {"for_each_molecule": 2.5, "mean_Å": 2.74}, "N–W": {"for_each_molecule": 1.0, "mean_Å": 2.27}}, "heights_Å": [7.4, 8.2], "spacing_Å": 6.5, "hidden_share": 0.95, "widest_opening_Å": 1.2, "charge_e": -0.45, "dipole_e_Å": 1.52, "work_function_eV": 3.19}, {"molecules": 3, "per_nm2": 2.0, "is": "one more than the full layer", "bonds_to_the_face": {"Si–W": {"for_each_molecule": 2.0, "mean_Å": 2.7}, "N–W": {"for_each_molecule": 1.0, "mean_Å": 2.31}}, "heights_Å": [8.6, 8.7, 10.4], "spacing_Å": 6.4, "hidden_share": 0.99, "widest_opening_Å": 0.4, "charge_e": -0.38, "dipole_e_Å": 1.63, "work_function_eV": 3.06}]}, "full_layer": {"criterion": "By our own criterion the layer is full once further molecules would each gain over 1.6 eV less than the first, on average. That includes 0.2 eV, as its first molecule lies deeper than in the separate calculation on the clean face. The rest is, roughly and within bounds of our own, how much more weakly a molecule could bind and still be taken up and stay at 200 °C.", "molecules": 2, "per_nm2": 1.3, "count_by_each_method_among_the_listed_coverages": {"r²SCAN+rVV10": 2, "rev-vdW-DF2": 2, "optB88-vdW": 2, "RPBE": 2}}, "values": [{"quantity": "the energy of adding the first molecule", "eV": {"r²SCAN+rVV10": -3.66, "rev-vdW-DF2": -3.14, "optB88-vdW": -3.07, "RPBE": -0.02}, "agreement": "The slab's 3 methods with dispersion agree on the sign, and span 0.59 eV, or 16% of r²SCAN+rVV10's value."}, {"quantity": "the mean energy of adding a molecule, up to the full layer", "eV": {"r²SCAN+rVV10": -3.25, "rev-vdW-DF2": -2.8, "optB88-vdW": -2.83, "RPBE": 0.38}, "agreement": "The slab's 3 methods with dispersion agree on the sign, and span 0.45 eV, or 14% of r²SCAN+rVV10's value. RPBE, without dispersion, has the opposite sign to r²SCAN+rVV10."}], "notes": ["On a 3×3 mesh of k-points, r²SCAN+rVV10 moves the first molecule's energy by -0.13 eV (3%).", "On a 3×3 mesh of k-points, r²SCAN+rVV10 moves the full layer's mean energy by -0.06 eV (2%)."], "structure": {"about": "The full layer as r²SCAN+rVV10 relaxed it, in Å, without the hydrogens on carbon. The vacuum lies along +z.", "cell_in_the_plane": [[12.94, 0.0], [-5.99, 11.47]], "molecules": ["Si 5.65 3.09 14.91; C 4.70 2.29 16.34; C 9.58 -3.70 20.00; C 8.71 -4.01 18.80; C 8.87 -3.02 17.65; C 8.39 -1.61 17.95; C 8.41 -0.74 16.70; C 7.91 0.69 16.87; C 7.95 1.40 15.52; C 7.47 2.85 15.44; C 6.48 5.70 15.56; N 5.33 4.92 15.08; C 4.20 5.24 15.96; C 5.34 8.93 14.35", "Si 11.47 4.08 14.85; C 10.38 4.22 16.41; C 14.10 -5.34 19.00; C 14.43 -4.17 18.09; C 13.37 -3.08 18.11; C 13.73 -1.88 17.25; C 12.67 -0.79 17.21; C 13.07 0.36 16.31; C 12.05 1.48 16.16; C 12.65 2.67 15.41; C 13.83 5.56 15.67; N 12.53 5.64 15.02; C 11.82 6.78 15.61; C 3.43 -0.38 14.37"], "atoms_of_the_face_that_they_are_bonded_to": "W -0.79 10.95 12.69; W 5.03 2.22 12.63; W 4.88 4.93 12.83; W 4.62 7.64 12.64; W 7.58 3.27 12.65; W 4.46 10.39 12.65; W 10.08 4.35 12.67; W 7.13 8.77 12.67; W -0.15 2.73 12.69; W -0.39 5.50 12.78; W -3.32 9.82 12.65; W 2.54 1.10 12.65"}, "notes_on_the_results": {"doubts": ["By r²SCAN+rVV10 at 250 °C a lone molecule is about 10^4 times likelier to begin with another reaction (scission of one of its C–H bonds). So this form may be reached only by further steps, which weren't calculated."]}, "run_times": ["search for a layer's packing with the learned potential PET-MAD and D3(BJ), 4 runs (127 to 256 atoms): 501 to 1,555 s each on 32 vCPUs (AMD EPYC).", "r²SCAN+rVV10 relaxation, with the learned potential PET-MAD choosing the steps, 3 runs (84 to 127 atoms): 97 to 1,085 s each on 16 vCPUs (AMD EPYC, Intel Xeon).", "r²SCAN+rVV10 single point, with a search for lower electronic states, 6 runs (84 to 213 atoms): 960 to 2,961 s each on 16 vCPUs (AMD EPYC, Intel Xeon).", "anneals by molecular dynamics, and relaxations with a learned potential, and not DFT, 3 runs (127 to 213 atoms): 125 to 166 s each on one shared H100.", "r²SCAN+rVV10 start of a relaxation, with the learned potential PET-MAD choosing the steps, 15 runs (127 to 213 atoms): 184 to 1,261 s each on 16 vCPUs (AMD EPYC, Intel Xeon).", "r²SCAN+rVV10 relaxation of a molecule in the DFT code, with the learned potential PET-MAD choosing the steps (43 atoms): 110 s on 16 vCPUs (Intel Xeon).", "r²SCAN+rVV10 single point of a molecule in the DFT code, with a search for lower electronic states (43 atoms): 427 s on 16 vCPUs (Intel Xeon).", "search for a layer's weakest molecule with the learned potential PET-MAD and D3(BJ) (170 atoms): 71 s on 16 vCPUs (AMD EPYC).", "rev-vdW-DF2 single point, with a search for lower electronic states, 5 runs (84 to 213 atoms): 517 to 1,192 s each on 16 vCPUs (AMD EPYC).", "optB88-vdW single point, with a search for lower electronic states, 5 runs (84 to 213 atoms): 541 to 1,032 s each on 16 vCPUs (AMD EPYC, Intel Xeon).", "RPBE single point, with a search for lower electronic states, 5 runs (84 to 213 atoms): 541 to 1,812 s each on 16 vCPUs (AMD EPYC, Intel Xeon).", "rev-vdW-DF2 single point of a molecule in the DFT code, with a search for lower electronic states (43 atoms): 35 s on 16 vCPUs (AMD EPYC).", "optB88-vdW single point of a molecule in the DFT code, with a search for lower electronic states (43 atoms): 96 s on 16 vCPUs (Intel Xeon).", "RPBE single point of a molecule in the DFT code, with a search for lower electronic states (43 atoms): 38 s on 16 vCPUs (Intel Xeon).", "r²SCAN+rVV10 single point, with a search for lower electronic states, 3 runs (84 to 170 atoms): 571 to 1,043 s each on 32 vCPUs (AMD EPYC)."]}